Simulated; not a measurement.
{"formula": "NdMnSbO", "space_group": "P4/nmm", "property": "lattice thermal conductivity", "of": {"temperature_K": 600}, "method": {"name": "the phonons' Boltzmann equation with three-phonon, four-phonon and isotope scattering but none by spins, and wave-like tunnelling between branches, on forces from r²SCAN", "program": "Our DFT code, phono3py 4.13 and FourPhonon 1.3, with our own scripts for the force constants", "known_error": "In our test of r²SCAN near 300 K on 44 crystals that are bonded in three dimensions, it lay typically 13% above single crystals' measured values and 50% above polycrystals', and one in ten was off by a factor of 2. None of those was a metal or a magnet, or held hydrogen."}, "notes": ["The crystal is taken as perfectly ordered, and any mixing of its elements on one kind of site, as in a solid solution, would usually lower the conductivity, and greatly if their masses differ widely.", "The conductivity is a mean over directions, for the perfect lattice as it is at 0 K, whether or not that survives to this temperature.", "The force constants were fitted to the forces in 90 randomly displaced supercells, with Born charges found by perturbation theory in our DFT code with PBEsol+U, on the crystal as relaxed in that, with a U of 3.9 eV on Mn.", "The forces are those of the antiferromagnetic state that was calculated, at 0 K. Heat that the spins carry is left out, and so is their scattering of phonons. That scattering would lower the lattice's part, above all where the spins are disordered. In our test at 300 K, MnF₂, MnO and MnTe, and NiO and Fe₂O₃ with a U, came out at 0.7 to 1.4 times their measured conductivities, but Cr₂O₃ at 3.4 times.", "The strongest bonds set the cubic forces' share, which says little of a loosely held atom.", "The carriers' medians are weighted by the heat that each mode carries, and that of the free path needn't be the product of the other two. These medians follow whichever modes still carry the heat, so more scattering can raise them.", "The carriers' speed along a direction is only its part that way, and the figures that name no direction are of the mean.", "Branches are counted from the lowest at each wavevector.", "The phonons' mesh has 1,183 wavevectors, and a listed mode's share of the heat is that of all its equivalent wavevectors together. The modes nearest Γ also stand for the longer waves that the mesh misses, so their shares, and those of the lowest frequencies, depend on the mesh.", "Tunnelling between branches is in the conductivity, and is left out of the shares of the heat and of the medians.", "The 4f levels of Nd, which scatter phonons and hold heat in a real crystal, are left out.", "The heat capacity and the diffusivity too are the vibrations' alone.", "Wavevectors q are in the reciprocal axes of the conventional cell.", "Our tests of these vibrations against measurement had no crystal with a partly filled 4f shell in the core.", "The values leave out spin–orbit coupling.", "The remaining notes are on the crystal's structure and ground state.", "Nd is calculated as trivalent, with its 4f electrons held in the core, so their moment and levels are left out. Its PAW file is pslibrary's, regenerated with an added f projector that was set by agreement with VASP.", "The ground state's values with spin–orbit coupling are our DFT code's without it, plus the changes that VASP finds in r²SCAN, since our DFT code can't add it with our PAW files that hold 4f electrons in the core.", "r²SCAN can choose the wrong magnetic order, or give one to a crystal that really has none."], "caution": "Some of these results are doubtful; see the notes after them.", "values": {"conductivity_W_per_m_K": 2.9, "conductivity_by_axis_W_per_m_K": {"a": 3.6, "b": 3.6, "c": 1.5}, "isotopically_pure_conductivity_W_per_m_K": 3.0, "conductivity_in_100_nm_grains_W_per_m_K": 2.3, "conductivity_by_axis_within_one_100_nm_grain_W_per_m_K": {"a": 2.9, "b": 2.9, "c": 0.99}, "frequency_below_which_heat_is_carried_in_100_nm_grains_cm-1": {"50%": 70, "90%": 348}, "percent_of_heat_by_the_lowest_three_branches_in_100_nm_grains": 49, "lattice_thermal_diffusivity_mm2_per_s": 1.5, "isochoric_heat_capacity_MJ_per_m3_K": 1.93, "heat_carriers": {"median_free_path_nm": 11, "median_speed_km_per_s": 2.0, "median_lifetime_ps": 5.9, "percent_of_heat_capacity_that_carries_half_the_heat": 2.9}, "heat_carriers_along_the_best_direction": {"median_speed_km_per_s": 1.5, "median_lifetime_ps": 4.8, "percent_of_heat_capacity_that_carries_half_the_heat": 2.8}, "heat_carriers_along_the_worst_direction": {"median_speed_km_per_s": 1.6, "median_lifetime_ps": 19, "percent_of_heat_capacity_that_carries_half_the_heat": 0.28}, "frequency_below_which_heat_is_carried_cm-1": {"50%": 55, "90%": 322}, "percent_of_heat_by_frequency_cm-1": {"0 to 50": 45, "50 to 100": 34, "100 to 150": 5, "150 to 200": 5, "200 to 250": 1, "250 to 300": 0, "300 to 350": 3, "350 to 400": 4, "over 400": 3}, "percent_of_heat_by_branch": {"1": 18, "2": 16, "3": 25, "4": 5, "5": 7, "6": 5, "7 to 24": 24}, "modes_that_carry_the_most_heat": [{"branch": 3, "at": "q = (1/13, 0, 0)", "equivalent_wavevectors": 4, "frequency_cm-1": 27, "speed_km_per_s": 4.3, "lifetime_ps": 48, "percent_of_heat": 5.3}, {"branch": 1, "at": "q = (1/13, 0, 1/7)", "equivalent_wavevectors": 8, "frequency_cm-1": 17, "speed_km_per_s": 2.1, "lifetime_ps": 75, "percent_of_heat": 3.1}, {"branch": 3, "at": "q = (0, 0, 1/7)", "equivalent_wavevectors": 2, "frequency_cm-1": 18, "speed_km_per_s": 3.5, "lifetime_ps": 94, "percent_of_heat": 2.6}, {"branch": 2, "at": "q = (1/13, 1/13, 0)", "equivalent_wavevectors": 4, "frequency_cm-1": 22, "speed_km_per_s": 2.5, "lifetime_ps": 68, "percent_of_heat": 2.1}, {"branch": 2, "at": "q = (1/13, 0, 0)", "equivalent_wavevectors": 4, "frequency_cm-1": 16, "speed_km_per_s": 2.5, "lifetime_ps": 50, "percent_of_heat": 1.9}, {"branch": 3, "at": "q = (1/13, 0, 1/7)", "equivalent_wavevectors": 8, "frequency_cm-1": 32, "speed_km_per_s": 4.0, "lifetime_ps": 12, "percent_of_heat": 1.8}, {"branch": 2, "at": "q = (1/13, 0, 1/7)", "equivalent_wavevectors": 8, "frequency_cm-1": 19, "speed_km_per_s": 2.4, "lifetime_ps": 26, "percent_of_heat": 1.4}, {"branch": 2, "at": "q = (1/13, 1/13, 1/7)", "equivalent_wavevectors": 8, "frequency_cm-1": 25, "speed_km_per_s": 2.4, "lifetime_ps": 27, "percent_of_heat": 1.3}], "heat_capacity_weighted_anharmonic_linewidth_percent_of_frequency": 2.7, "cubic_forces_at_classical_thermal_displacements_percent_of_harmonic": 26, "four_phonon_percent_of_heat_carrying_phonons_scattering": 14, "tunnelling_percent_of_conductivity": 4}, "structure": {"origin_choice": 2, "cell": {"a": 4.184, "c": 9.563}, "sites": [["Nd", "2c", 0.25, 0.25, 0.3837], ["Mn", "2a", 0.75, 0.25, 0], ["Sb", "2c", 0.25, 0.25, 0.8185], ["O", "2b", 0.75, 0.25, 0.5]], "relaxed_in": "r²SCAN", "starting_structure": "a calculated one from the Materials Project"}, "ground_state": {"method": "r²SCAN", "program": "our DFT code", "energy_above_hull_meV_per_atom": 0, "magnetic_order_without_4f_moments": "antiferromagnetic"}, "notes_on_the_results": {"notes": ["The conductivity would be 18% higher without four-phonon scattering, and 5% lower in the relaxation-time approximation.", "Our own correction for the longest sound waves, which phono3py's mesh samples poorly, gives 9% of the conductivity.", "The grains' walls are taken to scatter every phonon. The conductivity in grains includes 0.12 W/(m K) of tunnelling, which was calculated again with the walls' scattering added to the modes' widths. The values by axis within one grain include tunnelling.", "Tunnelling isn't calculated again for the mean values without four-phonon scattering and with one isotope of each element, but is held at 0.11 W/(m K).", "By the fitted force constants, the lowest optical mode at Γ is 57 cm⁻¹, moving the atoms mostly perpendicular to c, with 49% of its kinetic energy on Nd, 29% on Sb and 19% on Mn; and the lowest mode of the waves that double the cell, at Z, is 35 cm⁻¹, moving the atoms mostly perpendicular to c, with 85% of its kinetic energy on Nd. Under 40 cm⁻¹ the fit can be off by tens of cm⁻¹, and can hide a weak instability. A mode can be low because its atoms are heavy, so these shares needn't show which atom is held most loosely.", "A separate calculation of its harmonic spectrum, by frozen waves, found no imaginary mode at its own wavevectors.", "The remaining notes are on the crystal's structure and ground state.", "Without a U, the gap in r²SCAN of a compound with moments on an open d shell can be several times too narrow."]}, "run_times": {"this_property": ["Drawing of randomly displaced supercells: 1 s on 4 vCPUs (AMD EPYC).", "Our DFT code, r²SCAN single point, 94 runs (spin-polarised): from 11 s (32 atoms, 2×2×2 k-mesh) to 65 s (40 atoms, 3×3×3 k-mesh) on 16 vCPUs, summing to 32 min.", "Our DFT code, PBEsol+U single point, 2 runs (8 atoms, spin-polarised): 15 s (64 k-points) and 29 s (256 k-points) on 4 vCPUs (AMD EPYC).", "Our DFT code, PBEsol+U relaxation (8 atoms, 100 k-points, spin-polarised, 7 steps): 69 s on 4 vCPUs (AMD EPYC).", "Our DFT code, PBEsol+U single point with band energies, 2 runs (8 atoms, 256 k-points, spin-polarised): 29 s (bands at 13 k-points) and 56 s (bands at 91 k-points) on 4 vCPUs (AMD EPYC).", "Our DFT code, PBEsol+U DFPT permittivity and Born charges with their ground state (8 atoms, 128 k-points, 128-point k-mesh for the field's response in a reduced basis, 1,344-point k-mesh for the sum of the electric susceptibility, spin-polarised): 2.6 min on 16 vCPUs (AMD EPYC).", "phono3py and FourPhonon, phonon Boltzmann transport with three-phonon scattering and randomly sampled four-phonon processes, after a fit of force constants to given forces (8 atoms, 1,183 three-phonon q-points): 4.7 min on 16 vCPUs (AMD EPYC).", "Together these used 11 vCPU-hours."]}}